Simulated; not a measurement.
{"formula": "LuNiC2", "space_group": "Amm2", "property": "relaxed structure and ground state", "method": {"name": "r²SCAN0", "program": "dft", "in_general": "The crystal is relaxed with density functional theory in a plane-wave PAW code, using r²SCAN0, a hybrid of r²SCAN with a quarter of exact exchange, with spin. DFT starts from a learned potential's guess (PET-MAD or PET-OMat) where that lies near the starting structure, and from the starting structure too where the guess goes far. A few collinear magnetic orders are tried wherever a moment survives, and the relaxation keeps the starting symmetry unless such an order lowers it. All this is at 0 K, for perfectly ordered crystals, without zero-point energy, spin–orbit coupling, a Hubbard U or long-range dispersion forces. Here r²SCAN relaxes each crystal first and searches its magnetic orders. r²SCAN0 then relaxes it again on a coarser k-mesh, and its energy is corrected to the usual mesh by the change that r²SCAN shows between the two. In HSE06, where we tested it, that leaves an error of about 2 meV per atom in an insulator, and up to 20 in a metal. Where both functionals give a crystal no moments and a gap of over 0.15 eV, and r²SCAN shows that the coarser mesh displaces its structure, that is corrected in the same way.", "caveats": ["Elemental Ni's magnetic order and energy are in doubt, since its d orbitals have several states. In our tests in HSE06, a ferromagnet of lower symmetry lay 0.05 eV per atom below the cubic one that was compared."]}, "notes": ["r²SCAN0 began from r²SCAN's result, and ran on a coarser k-mesh. Its energy is corrected to the usual mesh by the change that r²SCAN shows between the two, which in a metal leaves it uncertain by 5 to 20 meV per atom.", "Elemental Ni's magnetic order and energy are in doubt, since its d orbitals have several states. In our tests in HSE06, a ferromagnet of lower symmetry lay 0.05 eV per atom below the cubic one that was compared."], "structure": {"cell": {"a": 3.463, "b": 4.423, "c": 5.935}, "sites": [["Lu", "2a", 0, 0, 0], ["Ni", "2b", 0.5, 0, 0.3952], ["C", "4e", 0.5, 0.154, 0.6999]], "relaxed_in": "r²SCAN0", "starting_structure": "a calculated one from the Materials Project", "before_relaxation": {"space_group": "Amm2", "cell": {"a": 3.448, "b": 4.457, "c": 5.914}, "sites": [["Lu", "2a", 0, 0, 0], ["Ni", "2b", 0.5, 0, 0.3907], ["C", "4e", 0.5, 0.1541, 0.7007]]}}, "values": {"volume_Å3_per_atom": 11.36, "density_g_per_cm3": 9.41, "formation_energy_eV_per_atom": -0.386, "band_gap_eV": 0.0, "magnetic_order": "none"}, "notes_on_the_results": {"notes": ["Relaxed LuNiC₂: space group Amm2, 4 atoms in the primitive cell, 11.36 Å³ per atom, 9.41 g/cm³", "Neighbours: Lu has 8 C (4 at 2.58 and 4 at 2.60 Å) and 6 Ni (4 at 2.88 and 2 at 2.92 Å). Ni has 4 C (2 at 1.92 and 2 at 1.93 Å) and 6 Lu (4 at 2.88 and 2 at 2.92 Å). C has 1 C at 1.36 Å, 2 Ni at 1.92 and 1.93 Å and 4 Lu (2 at 2.58 and 2 at 2.60 Å). The shortest Lu–Lu distance is 3.46 Å and Ni–Ni 3.46 Å.", "Formation energy: −0.386 eV per atom, from hcp Lu (space group P6_3/mmc, ferromagnetic in the lowest state that our search found in r²SCAN0, unlike the real metal), fcc Ni (space group Fm-3m, antiferromagnetic in the lowest state that our search found in r²SCAN0, unlike the real metal) and graphite (space group P6_3/mmc).", "Magnetism: no moments. No lower state with moments came from a search in r²SCAN, or from a start with high spins in r²SCAN0.", "r²SCAN had relaxed the crystal to 11.42 Å³ per atom.", "Band gap (r²SCAN0): none, so it is a metal."]}, "run_times": {"this_calculation": ["r²SCAN single point, 6 runs (4 atoms): from 7 s (192 k-points, spin-polarised) to 47 s (4,500 k-points) on 4 vCPUs, summing to 99 s.", "r²SCAN relaxation (4 atoms, 900 k-points, 6 steps): 19 s on 4 vCPUs (AMD EPYC).", "r²SCAN relaxation (4 atoms, 4,500 k-points, 5 steps): 17 s on 16 vCPUs (AMD EPYC).", "r²SCAN0 single point, 3 runs (4 atoms, 9×9×9 k-mesh): from 78 s to 4.9 min (spin-polarised) on 16 vCPUs, summing to 9.7 min.", "r²SCAN0 relaxation (4 atoms, 9×9×9 k-mesh, 6 steps): 7.0 min on 16 vCPUs (Intel Xeon).", "Together these used 4.7 vCPU-hours."]}}